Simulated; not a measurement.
{"formula": "RbMnIBr2", "space_group": "P2_1/m", "property": "orbital make-up of the electronic states", "method": {"name": "r²SCAN+U+rVV10 (U = 1.7 eV on Mn), with Löwdin's projections of the states", "program": "our DFT code", "known_error": "In our tests on eleven compounds of Cr to Ni, VASP's U, which acts on other orbitals than our DFT code's, gave the d states 1 to 9 points more of the valence edge, in one made the lowest empty state another band's, and moved the d states' centre up by up to 0.4 eV and the anion's p down by up to 0.6 in the five where those were compared, while another choice of orbitals often changes a share by 10 to 60% of itself."}, "notes": ["Our DFT code projects the states on free atoms' orbitals, made orthogonal by Löwdin's method, and our own script averages over energy, so counts and shares are approximate.", "A shell's centre is the mean energy of the middle 80% of its filled states, over all its element's atoms, and its marks are the means around their 10% and 90% points. Its count includes its share of the bonds, so a formally empty shell has one too.", "Energies are from the valence-band top, and states are counted down to −12 eV, or −17 for Rb 4p, I 5p and Br 4p. A shell may have gaps between its marks, so its centre is a mean and needn't be a level. Weight in a distant band can pull a mark far out, and the centre too.", "The U lowers the filled states of the shell that it acts on and raises the empty ones, so these figures depend on its size.", "The shares of the highest filled and the lowest empty state are means over any states that are degenerate with them. Those within 0.3 eV can differ, since a flatter band nearby can outweigh that state.", "The rest of the states lies in shells that aren't named, such as most elements' outer s, or in no orbital, as between the atoms. At the lowest empty state it is so large that the named shells are a poor description. Most metals' empty p shells aren't projected on, so their neighbours' counts and shares take in part of that weight.", "These states are calculated without spin–orbit coupling, which would split Br 4p, I 5p and Rb 4p.", "The remaining notes are on the crystal's structure and ground state.", "In our tests on five chlorides and bromides, the gap in r²SCAN with a U was up to 1.5 eV too narrow.", "With spin–orbit coupling a gap in r²SCAN+U+rVV10 is usually too narrow, so it needn't be nearer the real one than the gap without.", "r²SCAN+U+rVV10 can choose the wrong magnetic order, or give one to a crystal that really has none."], "caution": "The crystal's structure or ground state is in some doubt; see the notes after the results.", "structure": {"cell": {"a": 8.097, "b": 5.777, "c": 7.654, "beta": 82.78}, "sites": [["Rb", "2e", 0.1086, 0.25, 0.2991], ["Mn", "2e", 0.4643, 0.25, 0.8201], ["I", "2e", 0.1339, 0.25, 0.8036], ["Br", "2e", 0.5312, 0.25, 0.1387], ["Br", "2e", 0.7003, 0.25, 0.5813]], "relaxed_in": "r²SCAN+U+rVV10 (U = 1.7 eV on Mn)", "starting_structure": "a calculated one from the Alexandria database"}, "values": {"filled_shells": {"Rb 4p": {"electrons_per_atom": 6.0, "centre_eV": -9.57, "lower_mark_eV": -9.6, "upper_mark_eV": -9.5}, "Mn 3d": {"electrons_per_atom": 5.2, "centre_eV": -3.2, "lower_mark_eV": -3.9, "upper_mark_eV": -1.0}, "I 5p": {"electrons_per_atom": 5.6, "centre_eV": -0.85, "lower_mark_eV": -2.3, "upper_mark_eV": -0.2}, "Br 4p": {"electrons_per_atom": 5.6, "centre_eV": -1.72, "lower_mark_eV": -3.6, "upper_mark_eV": -0.5}}, "shares_within_0.3_eV_of_the_valence_band_top_percent": {"I 5p": 64, "Br 4p": 28, "Mn 3d": 7, "the rest": 2}, "shares_within_0.3_eV_of_the_conduction_band_bottom_percent": {"Mn 3d": 83, "Br 4p": 2, "I 5p": 1, "the rest": 14}, "shares_of_the_highest_filled_state_percent": {"Br 4p": 47, "I 5p": 39, "Mn 3d": 13, "the rest": 1}, "shares_of_the_lowest_empty_state_percent": {"Mn 3d": 22, "Br 4p": 4, "I 5p": 3, "the rest": 71}}, "ground_state": {"method": "r²SCAN+U+rVV10", "program": "our DFT code", "energy_above_hull_meV_per_atom": 55, "magnetic_order": "antiferromagnetic"}, "notes_on_the_results": {"notes": ["The highest energy at which Rb 4p holds most of the states is −9.44 eV, and the next band begins 5.35 eV above that.", "The remaining notes are on the crystal's structure and ground state.", "The crystal's relaxation moved far from the starting structure."]}, "run_times": {"this_property": ["Our DFT code, r²SCAN+U+rVV10 single point with density of states (20 atoms, 3×3×3 k-mesh, 252-point k-mesh for the density of states, spin-polarised): 4.2 min on 16 vCPUs (AMD EPYC)."]}}